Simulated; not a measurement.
{"formula": "Rh3BSb", "space_group": "P-1", "property": "optical response and colour of a metal", "method": {"name": "r²SCAN", "program": "dft", "known_error": "In our tests on 21 metals, its reflectance near 633 nm missed the measured one by 4 percentage points in the median, but by 19 to 28 in copper, TiN and AuAl₂, and in an earlier test by 38 in VN."}, "notes": ["The spectrum is that of independent particles, without local fields or spin–orbit coupling. The free electrons' damping isn't calculated, but taken as 0.1 eV. The transitions between bands are smeared by 0.1 eV, and their lifetimes, which would smooth peaks and dips, are left out.", "A reflectance is a flat surface's at normal incidence, and the colour is that of its mirror reflection in daylight. They and ε are means over polarisations. The film is free-standing and has that mean ε, and the sunlight is AM1.5G. The sphere is far smaller than the wavelength, and a value for a range is a mean over photon energy.", "The lowest plasmon is taken as the first energy at which ε₁ rises through zero with an ε₂ under 2, or under 5 if that zero is sharp. The strongest peak of energy loss can lie far higher. Over 8 eV ε₁ often grazes zero, so the plasmon can be many eV wide, and another zero could have counted. Its energy hasn't been tested against measurement."], "structure": {"cell": {"a": 3.916, "b": 4.027, "c": 9.15, "alpha": 102.32, "beta": 95.94, "gamma": 90.45}, "sites": [["Rh", "2i", 0.1592, 0.4504, 0.1403], ["Rh", "2i", 0.2224, 0.0789, 0.3883], ["Rh", "2i", 0.3388, 0.0429, 0.8555], ["B", "2i", 0.1515, 0.8883, 0.0523], ["Sb", "2i", 0.2839, 0.4509, 0.6535]], "relaxed_in": "r²SCAN", "starting_structure": "a calculated one from the Alexandria database"}, "values": {"unscreened_plasma_energy_of_free_electrons_eV": 2.9, "least_unscreened_plasma_energy_over_polarisations_eV": 2.05, "polarisation_of_plasmon_and_onset": "in the direction in which the crystal conducts best", "lowest_plasmon_eV": 20.97, "interband_onset_eV": null, "reflectance_percent": {"450 nm": 48, "550 nm": 52, "633 nm": 55, "650 nm": 56}, "permittivity_at_633_nm": {"ε1": 0.22, "ε2": 22}, "interband_ε2": {"0.5 eV": 48, "0.75 eV": 50, "1 eV": 43, "1.25 eV": 31, "1.5 eV": 29, "2 eV": 21, "3 eV": 14, "5 eV": 9.8}, "colour_CIELAB": {"L*": 78, "a*": 1, "b*": 4, "C*": 4}, "sunlight_absorbed_by_an_opaque_piece_percent": 44, "daylight_through_a_10_nm_film_percent": 24, "width_of_hyperbolic_range_eV": 0.0, "absorption_of_a_small_sphere_in_water_um2_per_um3": {"400 to 700 nm": 15, "700 to 1350 nm": 4.3}, "mean_interband_ε2_from_800_to_2500_nm": 40}, "ground_state": {"method": "r²SCAN", "program": "dft", "energy_above_hull_meV_per_atom": 4, "magnetic_order": "none"}, "notes_on_the_results": {"notes": ["The free electrons' plasma energy is 2.90 eV (3.6 at 38° from b, 2.8 at 41° from c and 2.1 at 47° from a). The plasmon is given for light polarised in the direction in which the crystal conducts best. That polarisation's ε₁ first rises through zero at 0.50 eV, but with an ε₂ of 59 that is too damped to count as a plasmon. The lowest zero that is sharp, or has little loss, is the plasmon at 20.97 eV.", "For light polarised in the direction in which the crystal conducts best, the ε₂ of the transitions between bands is already over 1 at 0.3 eV, the lowest energy that is looked at, so no onset is given. A clear window, in which it stays under 1 just above the plasmon, is looked for only where the plasmon lies under 5 eV.", "At 633 nm, by axis, ε is −4.4 + 23i at 35° from b, 0.05 + 20i at 41° from c and 5.0 + 24i at 35° from a. Depending on the polarisation, the reflectance runs from 52 to 59%, a contrast of 6 points by the unrounded values.", "The absorption of a small sphere of it in water has no strong, clear peak between 0.5 and 5 eV, but rises to 49 μm² per μm³ by 5 eV. The sphere's plasmon needs ε₁ near −3.5 and a small ε₂.", "From 3.65 eV to 6.13 eV, ε₁ is negative for one polarisation and positive for another, and that is the widest of several such stretches. But to count as hyperbolic it has to be larger in size than ε₂ in both, and no such range is 0.05 eV wide. Within that stretch it comes nearest at 4.48 eV, where ε is −1.8 + 10i at 29° from b and 3.4 + 11i nearly perpendicular to the ab plane."]}, "run_times": {"this_property": ["r²SCAN single point with independent-particle optics (10 atoms, 432 k-points, 144 bands, k·p interpolation between the k-points): 87 s on 16 vCPUs (AMD EPYC)."]}}